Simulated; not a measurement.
{"formula": "MoCoNi3", "space_group": "Cm", "property": "electric field gradients and quadrupole couplings", "method": {"name": "r²SCAN", "program": "our DFT code", "known_error": "In our tests on 74 crystals, none a known magnet or with a U, 83 quadrupole couplings lay typically 10% from the measured ones, but small ones can be far off, and in four salts with nearly degenerate d orbitals Fe's Mössbauer splittings were mostly 1.6 to 3 times too large."}, "notes": ["The gradients are for atoms at rest. Vzz is the tensor's principal value of largest size. A coupling is the size of eQVzz/h, for the isotope's tabulated quadrupole moment Q (Stone, IAEA, INDC(NDS)-0833, 2021). A site's number counts its element's sites in the structure's order.", "The gradients are those of the magnetic state, whose order, uneven filling of the orbitals or slight distortion can give a site a gradient or an asymmetry that the structure's symmetry forbids. Where it makes a site's atoms differ, the largest is given. An NQR line leaves out the hyperfine field of that order, which would split it.", "The remaining notes are on the crystal's structure and ground state.", "r²SCAN puts the magnetic metals Cr, Fe and Co too low in energy beside many of their compounds, so one that has been made can seem unstable, most of all where that element is among its competing phases.", "r²SCAN can give a metal moments that are too large, or that the real one lacks, and can choose the wrong order."], "caution": "Some of these results are doubtful; see the notes after them.", "structure": {"cell": {"a": 7.953, "b": 3.58, "c": 5.604, "beta": 134.12}, "sites": [["Mo", "2a", 0, 0, 0], ["Co", "2a", 0.4076, 0, 0.2137], ["Ni", "2a", 0.2031, 0, 0.6047], ["Ni", "2a", 0.6026, 0, 0.7986], ["Ni", "2a", 0.8006, 0, 0.4001]], "relaxed_in": "r²SCAN", "starting_structure": "a calculated one from the Alexandria database"}, "values": {"sites": {"Mo": {"Vzz_1e21_V_per_m2": -3.67, "asymmetry": 0.16, "isotope": "95Mo", "quadrupole_coupling_size_MHz": 1.95, "highest_NQR_line_MHz": 0.583}, "Co": {"Vzz_1e21_V_per_m2": 2.16, "asymmetry": 0.18, "Vzz_axis": "along c", "isotope": "59Co", "quadrupole_coupling_size_MHz": 22.0, "highest_NQR_line_MHz": 4.69}, "Ni1": {"Vzz_1e21_V_per_m2": -1.4, "asymmetry": 0.6, "isotope": "61Ni", "quadrupole_coupling_size_MHz": 5.49, "highest_NQR_line_MHz": 2.9}, "Ni2": {"Vzz_1e21_V_per_m2": -0.62, "asymmetry": 0.45, "isotope": "61Ni", "quadrupole_coupling_size_MHz": 2.44, "highest_NQR_line_MHz": 1.26}, "Ni3": {"Vzz_1e21_V_per_m2": -1.42, "asymmetry": 0.28, "isotope": "61Ni", "quadrupole_coupling_size_MHz": 5.58, "highest_NQR_line_MHz": 2.83}}}, "ground_state": {"method": "r²SCAN", "program": "our DFT code", "energy_above_hull_meV_per_atom": 66, "magnetic_order": "ferromagnetic", "kind_of_order_is_decided_in_this_method": false}, "notes_on_the_results": {"notes": ["By Löwdin's projections, Co's d orbitals hold 7.71 electrons, and dxy + dx²−y² − (dxz + dyz)/2 − dz² is +0.09, with z along the axis of Vzz. These counts move charge from anions to cations, so they compare only between sites with like neighbours, and to about 0.03 electron. A positive imbalance makes Vzz more positive, but uneven p orbitals, which aren't counted, often outweigh it.", "The gradient at Ni1, Ni2 and Ni3 is less sure than the known error says. In our repeats of gradients over 0.3 × 10²¹ V/m² that passed our other checks, our DFT code's and VASP's sizes differed by over a quarter at 17 of 48 sites of Ni and 12 of 44 of Ir, against 4% of all others.", "At Mo, Ni1, Ni2 and Ni3, a coarser mesh of k-points may change the gradient by up to a quarter, or by 0.04 × 10²¹ V/m² where it is small.", "The remaining notes are on the crystal's structure and ground state.", "The magnetic order is undecided, since the lowest states are too close to rank with confidence."]}, "run_times": {"this_property": ["Our DFT code, r²SCAN single point with electric field gradients, 2 runs (5 atoms, spin-polarised): 2.6 min (3,072 k-points) and 6.7 min (7,200 k-points) on 16 vCPUs (AMD EPYC).", "Our DFT code, r²SCAN single point (5 atoms, 2,048 k-points, spin-polarised): 2.5 min on 16 vCPUs (AMD EPYC).", "Together these used 3.1 vCPU-hours."]}}